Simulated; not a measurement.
{"formula": "Ba3Pt2Sb3", "space_group": "Cmcm", "property": "orbital make-up of the electronic states", "method": {"name": "r²SCAN+rVV10, with Löwdin's projections of the states", "program": "our DFT code", "known_error": "In our tests on 61 crystals, our DFT code and VASP agreed within 0.05 eV on a centre and 1 point on a share nine times in ten, but another choice of orbitals often changes a share by 10 to 60% of itself, and typically moves a centre by 0.1 eV, or by 0.3 for an early metal's d and 0.7 for a metal's p."}, "notes": ["Our DFT code projects the states on free atoms' orbitals, made orthogonal by Löwdin's method, and our own script averages over energy, so counts and shares are approximate.", "A shell's centre is the mean energy of the middle 80% of its filled states, over all its element's atoms, and its marks are the means around their 10% and 90% points. Its count includes its share of the bonds, so a formally empty shell has one too.", "Energies are from the Fermi level, and states are counted down to −12 eV, or −17 for Ba 5p, Sb 5s and Sb 5p. A shell may have gaps between its marks, so its centre is a mean and needn't be a level. Weight in a distant band can pull a mark far out, and the centre too.", "Densities of states are of both spins, and are converged to about 5%, except beside narrow peaks and in dips. Those at the Fermi level are averaged over about 0.1 eV, so beside a steep edge they take in its tail.", "The rest of the states lies in shells that aren't named, such as most elements' outer s, or in no orbital, as between the atoms. Most metals' empty p shells aren't projected on, so their neighbours' counts and shares take in part of that weight.", "The empty d shell of Ba is projected on for the shares, and not for the counts.", "The d shell of Ba is wide enough to take in part of the neighbours' states, so its weight at the Fermi level can be too high.", "These states are calculated without spin–orbit coupling, which would split Ba 5p, Pt 5d and Sb 5p."], "values": {"filled_shells": {"Ba 5p": {"electrons_per_atom": 6.0, "centre_eV": -13.53, "lower_mark_eV": -13.8, "upper_mark_eV": -12.9}, "Pt 5d": {"electrons_per_atom": 9.3, "centre_eV": -2.76, "lower_mark_eV": -4.0, "upper_mark_eV": -1.3}, "Sb 5s": {"electrons_per_atom": 1.7, "centre_eV": -9.25, "lower_mark_eV": -10.7, "upper_mark_eV": -5.4}, "Sb 5p": {"electrons_per_atom": 4.1, "centre_eV": -2.45, "lower_mark_eV": -5.2, "upper_mark_eV": -0.5}}, "states_at_the_fermi_level_per_eV_per_atom": 0.24, "mean_states_per_eV_per_atom_in_ranges_from_the_fermi_level": {"−1.5 to 0 eV": 0.73, "−0.3 to 0 eV": 0.47, "0 to 0.3 eV": 0.14, "0 to 1.5 eV": 0.38}, "shares_at_the_fermi_level_percent": {"Sb 5p": 46, "Pt 5d": 24, "Ba 5d": 22, "Sb 5s": 2, "the rest": 7}, "states_at_the_fermi_level_per_eV_per_atom_of_its_element": {"Ba 5d": 0.14, "Pt 5d": 0.23, "Sb 5s": 0.011, "Sb 5p": 0.29}}, "structure": {"cell": {"a": 4.552, "b": 12.467, "c": 17.582}, "sites": [["Ba", "4c", 0, 0.0578, 0.25], ["Ba", "8f", 0, 0.3544, 0.0943], ["Pt", "8f", 0, 0.3572, 0.6259], ["Sb", "4c", 0, 0.7688, 0.25], ["Sb", "8f", 0, 0.0857, 0.0559]], "relaxed_in": "r²SCAN+rVV10", "starting_structure": "a calculated one from the Alexandria database"}, "ground_state": {"method": "r²SCAN+rVV10", "program": "our DFT code", "energy_above_hull_meV_per_atom": 26, "magnetic_order": "none"}, "notes_on_the_results": {"notes": ["Within 1.5 eV of the Fermi level the density of states, per eV and atom and averaged over about 0.1 eV, is highest (1.09) at −0.95 eV. It stays above half of that from −1.58 to −0.73 eV, which reaches beyond those 1.5 eV. Within 1.5 eV of the Fermi level it is lowest (0.10) at +0.35 eV."]}, "run_times": {"this_property": ["Our DFT code, r²SCAN+rVV10 single point with density of states, 2 runs (16 atoms, 192 k-points, 900-point k-mesh for the density of states): 91 s to 2.0 min each on 16 vCPUs (AMD EPYC).", "Of these, the runs added for the analysis of the shells (methods run: r²SCAN+rVV10) used 31 vCPU-minutes.", "Of these, the runs added for the analysis of the Fermi level (methods run: r²SCAN+rVV10) used 24 vCPU-minutes.", "A calculation may also rest on runs that weren't added for it."]}}